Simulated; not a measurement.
{"formula": "C9H8N2", "space_group": "Pc", "property": "relaxed structure and formation energy", "method": {"name": "r²SCAN+rVV10", "program": "dft", "known_error": "On molecular and organic crystals with hydrogen in our tests, none with a Hubbard U, it put 14 formation energies 0.1 eV per atom below their measured enthalpies, and made volumes 5% too small, on average. Its competing phases and elements may have used any of our builds. Put on one zero, their energies agreed within 0.13 meV per atom in nine of ten, but about one magnetic run in fifty ended in another state."}, "notes": ["The hull is built from a list of measured and predicted phases of these elements, in the same method. Most of those were relaxed by a learned potential and then loosely by DFT, which in a few left the potential's cell as it was.", "The formation energy leaves out zero-point energy, which matters with so much hydrogen, and in our tests those of compounds rich in N–H bonds lay 0.06 to 0.19 eV per atom below their measured enthalpies.", "The cohesive energy is relative to free atoms, and not to free molecules.", "An organic compound can lie far above the hull and still keep, since its bonds change only over high barriers.", "The groups are judged by their atoms' distances, and leave out bonds to metals.", "A label such as C1 counts that element's sites, in the structure's order.", "The formation energy is relative to graphite, H₂ molecules and N₂ molecules.", "Our list of phases has no other structure of this formula, so none was compared.", "In a crystal of molecules, the gap in r²SCAN+rVV10 was typically 35 to 45% narrower than by G₀W₀ in our tests."], "structure": {"cell": {"a": 9.399, "b": 12.28, "c": 6.699, "beta": 101.08}, "sites": [["C", "2a", 0, 0.0163, 0], ["C", "2a", 0.0543, 0.1761, 0.9044], ["C", "2a", 0.0958, 0.3469, 0.7247], ["C", "2a", 0.1466, 0.2666, 0.8695], ["C", "2a", 0.1861, 0.4304, 0.6858], ["C", "2a", 0.2897, 0.2736, 0.9768], ["C", "2a", 0.3293, 0.4351, 0.7899], ["C", "2a", 0.3804, 0.3565, 0.9357], ["C", "2a", 0.408, 0.1169, 0.4661], ["C", "2a", 0.5017, 0.0446, 0.9464], ["C", "2a", 0.5473, 0.1267, 0.4301], ["C", "2a", 0.5898, 0.3263, 0.4664], ["C", "2a", 0.628, 0.2244, 0.3989], ["C", "2a", 0.6679, 0.4188, 0.4358], ["C", "2a", 0.7461, 0.2183, 0.2992], ["C", "2a", 0.7858, 0.4118, 0.3384], ["C", "2a", 0.8241, 0.3111, 0.2693], ["C", "2a", 0.9055, 0.1654, 0.8521], ["H", "2a", 0.0059, 0.0653, 0.5612], ["H", "2a", -0.0143, 0.3422, 0.6391], ["H", "2a", 0.1458, 0.4916, 0.5721], ["H", "2a", 0.2839, 0.0278, 0.9953], ["H", "2a", 0.3287, 0.2138, 0.0937], ["H", "2a", 0.3273, 0.1769, 0.4825], ["H", "2a", 0.3994, 0.5001, 0.7579], ["H", "2a", 0.4912, 0.3596, 0.02], ["H", "2a", 0.5108, 0.1322, 0.9472], ["H", "2a", 0.4994, 0.333, 0.5449], ["H", "2a", 0.6379, 0.4968, 0.4907], ["H", "2a", 0.7756, 0.1402, 0.2436], ["H", "2a", 0.7701, 0.0288, 0.905], ["H", "2a", 0.8221, 0.2205, 0.7796], ["H", "2a", 0.8474, 0.4841, 0.3171], ["H", "2a", 0.9155, 0.3043, 0.1929], ["N", "2a", 0.1116, 0.0814, 0.9979], ["N", "2a", 0.3815, 0.0079, 0.4752], ["N", "2a", 0.604, 0.0238, 0.418], ["N", "2a", 0.8737, 0.0638, 0.914]], "relaxed_in": "r²SCAN+rVV10", "before_relaxation": {"source": "a measured one from the Crystallography Open Database", "space_group": "Pc", "cell": {"a": 9.456, "b": 12.467, "c": 6.966, "beta": 100.81}, "sites": [["C", "2a", 0, 0.0189, 0], ["C", "2a", 0.0551, 0.1742, 0.9005], ["C", "2a", 0.1016, 0.3393, 0.721], ["C", "2a", 0.1484, 0.2637, 0.8655], ["C", "2a", 0.1908, 0.4224, 0.6848], ["C", "2a", 0.2865, 0.2747, 0.9748], ["C", "2a", 0.329, 0.4304, 0.7921], ["C", "2a", 0.3769, 0.3566, 0.9365], ["C", "2a", 0.4116, 0.119, 0.4643], ["C", "2a", 0.5017, 0.0405, 0.9447], ["C", "2a", 0.5489, 0.1281, 0.428], ["C", "2a", 0.5977, 0.3244, 0.4688], ["C", "2a", 0.6309, 0.2241, 0.3998], ["C", "2a", 0.6759, 0.4145, 0.4387], ["C", "2a", 0.7448, 0.2192, 0.297], ["C", "2a", 0.7886, 0.408, 0.3384], ["C", "2a", 0.8224, 0.3101, 0.2679], ["C", "2a", 0.9091, 0.1637, 0.8508], ["H", "2a", 0.008, 0.058, 0.5485], ["H", "2a", 0.012, 0.334, 0.6445], ["H", "2a", 0.15, 0.475, 0.5825], ["H", "2a", 0.298, 0.018, 0.9795], ["H", "2a", 0.325, 0.223, 0.0785], ["H", "2a", 0.342, 0.173, 0.4775], ["H", "2a", 0.392, 0.492, 0.7695], ["H", "2a", 0.476, 0.363, 0.0275], ["H", "2a", 0.507, 0.1224, 0.9525], ["H", "2a", 0.517, 0.323, 0.5395], ["H", "2a", 0.648, 0.483, 0.4855], ["H", "2a", 0.764, 0.152, 0.2515], ["H", "2a", 0.79, 0.033, 0.9025], ["H", "2a", 0.841, 0.213, 0.7865], ["H", "2a", 0.843, 0.475, 0.3075], ["H", "2a", 0.91, 0.303, 0.2005], ["N", "2a", 0.1121, 0.0821, 0.996], ["N", "2a", 0.3831, 0.0125, 0.4739], ["N", "2a", 0.6043, 0.0259, 0.4167], ["N", "2a", 0.8765, 0.0648, 0.9149]]}}, "values": {"formation_energy_eV_per_atom": -0.016, "energy_above_hull_meV_per_atom": 171, "cohesive_energy_eV_per_atom": 5.16, "band_gap_eV": 3.35, "gap_is_direct": true, "least_direct_gap_eV": 3.35, "density_g_per_cm3": 1.26, "volume_Å3_per_atom": 9.98, "magnetic_order": "none", "covalent_groups_of_non_metals_per_formula_unit": {"C9H8N2": 1}, "dimensions_of_bonding": 0, "is_polar": true, "nearest_neighbours_Å": {"H–N": 1.05, "C–H": 1.08, "C–N": 1.32, "C–C": 1.38}, "neighbours": {"C1 and C10": "1 H at 1.08 Å and 2 N at 1.32 to 1.35 Å (N–C–N 112°)", "C2 and C11": "1 N at 1.38 Å and 2 C at 1.38 to 1.46 Å", "C3, C5, C6, C7, C8, C12, C14, C15, C16 and C17": "1 H at 1.08 to 1.09 Å and 2 C at 1.39 to 1.40 Å (C–C–C 119 to 121°)", "C4 and C13": "3 C at 1.40 to 1.46 Å", "C9 and C18": "1 H at 1.08 Å, 1 N at 1.37 Å and 1 C at 1.38 Å (N–C–C 106°)", "H1, H2, H3, H5, H6, H7, H8, H9, H10, H11, H12, H14, H15 and H16": "1 C at 1.08 to 1.09 Å", "H4": "1 N at 1.05 Å, facing 1 N at 1.75 Å (N–H···N 173°)", "H13": "1 N at 1.06 Å, facing 1 N at 1.71 Å (N–H···N 174°)", "N1 and N3": "2 C at 1.32 to 1.38 Å (106° apart)", "N2 and N4": "1 H at 1.05 to 1.06 Å and 2 C at 1.35 to 1.37 Å (C–N–C 107°)"}, "lowest_mixture_of_other_formulas": [{"formula": "C", "share_of_atoms": 0.447}, {"formula": "NH3", "space_group": "P2_13", "share_of_atoms": 0.421, "formation_energy_eV_per_atom": -0.365, "structure_is_from": "the Materials Project"}, {"formula": "CH4", "space_group": "I-43m", "share_of_atoms": 0.132, "formation_energy_eV_per_atom": -0.258, "structure_is_from": "the Materials Project"}], "energy_above_that_mixture_meV_per_atom": 171}, "measured": ["Measured at 213 K: a = 9.456 Å, b = 12.467 Å, c = 6.966 Å and β = 100.81° (Staples and Sonderegger, Zeitschrift für Kristallographie - New Crystal Structures 216, 313, 2001; COD 8100968). The relaxed volume is 5.9% smaller. In the measured cell, the relaxed fractional coordinates put every atom but H within 0.11 Å of its measured place, and every H within 0.25 Å. A measured place of H is often rough, above all where it was found with X-rays, which hardly see H and put it too near the atom that it is bonded to."], "notes_on_the_results": {"notes": ["DFT reaches this structure both by itself and after a learned potential has taken the relaxation's first steps. No distortion of lower symmetry was looked for, except any that an order of spins or orbitals brings, so the crystal may be unstable against one.", "Its volume ends 6% smaller than in the measured structure from which it began. The calculation leaves out thermal and zero-point expansion.", "The strongest bonds, judged by their lengths, form separate C₉H₈N₂ groups, and the shortest contact between those is H–N at 1.71 Å. Between atoms other than H it is N–N at 2.76 Å.", "No moments survive from a start with parallel spins.", "The band gap is direct, at the zone-boundary point k = (0, 0.5, 0). Here k is in the reciprocal axes of the conventional cell."]}, "run_times": {"relaxation_and_ground_state": ["The learned potential PET-MAD, first guess at the structure, which DFT may not use (76 atoms): 60 s on 4 vCPUs (AMD EPYC).", "r²SCAN+rVV10 single point, 2 runs (76 atoms, 12 k-points, spin-polarised): 25 to 34 s each on 16 vCPUs (Intel Xeon).", "r²SCAN+rVV10 relaxation, 5 runs (76 atoms): from 10 s (12 k-points, 2 steps) to 49 s (12 k-points, 10 steps) on 16 vCPUs, summing to 2.4 min.", "r²SCAN+rVV10 single point with band energies, 2 runs (76 atoms, 12 k-points): 20 s (bands at 48 k-points) and 34 s (bands at 17 k-points) on 16 vCPUs.", "Together these used 72 vCPU-minutes."]}}